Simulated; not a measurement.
{"what": "Modifying a surface, as before an etch: added HBr, on bare Cu₂O(111)", "coverage": "6 HBr molecules in the cell, which is 4.8 per nm², or 3/2 for each (1×1) cell of the unreconstructed face", "series": "The coverage changes, through 1, 3, 6, 9 and 12 in the cell.", "method": "Plane-wave PAW DFT in our DFT code, with a smooth cutoff centred on 570 eV, a Γ-centred 2×2 mesh, a dipole correction, and Gaussian smearing of 0.02 eV, extrapolated to zero. Slabs and gases were relaxed in r²SCAN+rVV10. RPBE, rev-vdW-DF2 and HSE06 are single points on the r²SCAN+rVV10 structures and lattice, and of those only rev-vdW-DF2 has dispersion. The cell keeps the untreated lattice, so a modified layer can be strained. Energies have no zero-point, thermal or spin–orbit terms, and none is a barrier. Each slab's energy had a search for lower electronic states, spin-polarised ones included (a lighter one in HSE06). Each gas is the lowest of a few shapes, in each functional's own lowest spin, which needn't be the measured ground state.", "starting_surface": "Cu₆₄O₃₂, over 124.0 Å². The slab was cut from the bulk crystal, with 4 trilayers, of which the lowest 2 are held. Its back is bare and relaxed. This is the stoichiometric face, whose singly bonded Cu have sunk sideways, 1.6 Å from their sites, and move easily. A face without them may be more stable, and wasn't tried.", "search": "Basin hopping with short anneals, on the learned potentials PET-MAD-XS and PET-MAD-S (1.6), which have no spin, tried 11,718 structures, with the added atoms on the surface, in its bonds and beneath it. From the lowest, 200 more were tried on another learned potential. The lowest structures at a neighbouring coverage (after a further search) and with other added elements were also tried here, first on a learned potential. The surface's own atoms could move, but none was added or lost. A structure didn't count if a molecule had come off (but for a hydride that hydrogen bonds hold), if two like added atoms had bonded, if one lay among the held atoms, or if it stood over 6 Å above the starting top. DFT calculated 22 of them and relaxed 17, with PET-MAD-S choosing the optimiser's steps. The lowest in this cell needn't be the real surface's form, nor one that it can reach.", "known_errors": "This surface's values haven't been checked against measurements. On elemental metals, r²SCAN+rVV10 overbound 14 measured adatoms by a mean 12% of their bonds (0.41 eV), and RPBE erred by 5%. Against nine measured enthalpies of reactions among main-group gases, the bare electronic energies were off by a mean 2% (0.16 eV) in r²SCAN+rVV10, 8% in RPBE, 5% in rev-vdW-DF2 and 2% in HSE06. Against four of tungsten's fluorides, which also lack spin–orbit coupling, r²SCAN+rVV10 overbound by a mean 7% (0.9 eV). Removal energies haven't been checked against measurements, and aren't etch rates. They can jump by several eV between coverages, with how well the hole heals. Of about 1,600 whose remaining atoms another calculation also reached, a fifth were over 10% lower with the rest in its lowest known form. RPBE's removal energies can be far below the others'. In one test each on Si, TiN and HfO₂, relaxing the slabs in RPBE at its own volume raised them by 1, 5 and 19% (up to 0.65 eV), which closed under a fifth of that difference. A second search, twice as hard and from another seed, ended over 0.05 eV a cell above or below the first in 3 of 78 plain overlayers, and in 33 of 76 rebuilt layers. Those 33 differed by a median 3% of the mean reaction energy (0.04 eV), and four by over 10%. On the same structures and one k-point, VASP differed from our DFT code by a mean 0.7% in both 173 reaction energies (0.01 eV) and 100 removal energies (0.03 eV). Lower structures can still have been missed. A rebuilt layer's shift of levels depends on the structure that its search ended in, which all the methods share. In 76 such layers a second search moved it by a mean 22% (0.24 eV) in r²SCAN+rVV10, and by up to 2 eV, with a change of sign. It moved 78 plain overlayers' shifts by a mean 4%, and seven of those by 0.05 to 0.5 eV. ", "lowest_structure_in_r²SCAN+rVV10": "Back bonds broken in the cell: 12. Added atoms that lie beneath a neighbour, other than H on N, O or a halogen: 0. Atoms other than H, N, O, S and halogens that lie over 1.2 Å from the starting places that they best match: 4 Cu (up to 1.6 Å). Still whole: 0 of the 6 HBr. New bonds among the surface's own atoms: 19 Cu–Cu. Formed, and still on the surface: 2 H₂O.", "reaction_energies_eV (negative is downhill)": [{"reaction": "HBr(g) → HBr(surface, split or whole)", "mean_from_the_starting_surface": {"r²SCAN+rVV10": -2.01, "RPBE": -1.36, "rev-vdW-DF2": -1.82, "HSE06": -1.77}, "methods_on_its_sign": "they agree", "mean_from_3_to_6_in_the_cell": {"r²SCAN+rVV10": -1.71, "RPBE": -1.04, "rev-vdW-DF2": -1.53, "HSE06": -1.61}}], "taking_off_an_atom": {"about": "The energy to take one atom of the surface into the gas, alone or with ligands from within 5 Å. PET-MAD-S ranked up to 12 unlike atoms that have enough within that reach, mostly with only their own and the nearest others, and DFT relaxed what the easiest of those left behind. That had no further search, so each value is an upper bound on its reaction's energy in this cell. A lone atom was taken from a modified site. Bonds and moves are net changes, since a like atom can drop into the hole. Only these products were tried.", "from_this_surface": [{"leaves_as": "CuBr(g)", "its_unpaired_electrons_in_r²SCAN+rVV10": 0, "energy_eV": {"r²SCAN+rVV10": 3.13, "RPBE": 1.46, "rev-vdW-DF2": 2.61, "HSE06": 2.11}, "methods_on_the_sign": "they agree", "bonds_cut": {"Cu–Cu": 5, "Cu–O": 1}, "its_ligands": "It had 1 of its 1 ligand already.", "atoms_tried": 8, "largest_move_of_the_rest_Å": 0.35}, {"leaves_as": "H₂O(g)", "its_unpaired_electrons_in_r²SCAN+rVV10": 0, "energy_eV": {"r²SCAN+rVV10": 0.67, "RPBE": 0.25, "rev-vdW-DF2": 0.64, "HSE06": 0.46}, "methods_on_the_sign": "they agree", "its_ligands": "It had 2 of its 2 ligands already.", "atoms_tried": 4, "largest_move_of_the_rest_Å": 0.53}]}, "the_modified_layer": {"about": "All in r²SCAN+rVV10, as means over each group. For the surface's own atoms, two numbers are the values before and after the modification. Bonds are judged by distance. A back bond joins two of the starting surface's atoms, other than H and terminal groups, and counts as broken once it's 25% longer or another atom has gone into it. ICOHP (more negative for a stronger covalent bond, and not a bond energy) and the bond order ICOBI come from our DFT code's own, still provisional projection, and compare only between bonds of the same elements. Bader's charges are left out where their basins are in doubt. Löwdin's depend on the projection, and show only trends.", "added_atoms": [{"atoms": "4 Br, bonded to 1 Cu", "height_over_those_Å": 2.2, "Bader_charge_e": -0.53, "Löwdin_charge_e": -0.49, "Br–Cu": {"length_Å": 2.219, "ICOHP_eV": -3.04, "ICOBI": 0.51}}, {"atoms": "2 Br, bonded to 3 Cu", "height_over_those_Å": 1.85, "Bader_charge_e": -0.34, "Löwdin_charge_e": -0.26, "Br–Cu": {"length_Å": 2.359, "ICOHP_eV": -1.78, "ICOBI": 0.3}}, {"atoms": "6 H, bonded to 1 O", "height_over_those_Å": 0.42, "Bader_charge_e": 0.62, "Löwdin_charge_e": 0.39, "H–O": {"length_Å": 0.997, "range_Å": [0.97, 1.05], "ICOHP_eV": -8.72, "ICOBI": 0.7}}], "lowest_and_highest_added_atom_over_the_starting_top_Å": [0.87, 2.46], "mean_distance_to_the_nearest_like_added_atom_Å": {"Br": 3.76, "H": 1.68}, "the_surface's_atoms": [{"atoms": "10 Cu, bonded to 1 Br of the added atoms", "rise_Å": 0.05, "Bader_charge_e": [0.51, 0.46], "change_of_Löwdin_charge_e": -0.03, "back_bonds_an_atom": {"before": 4.5, "kept": 3.1, "broken": 1.4, "new": {"Cu": 3.1}}, "kept_back_bonds": {"to": "Cu, O", "length_Å": [2.425, 2.558], "ICOHP_eV": [-1.29, -1.07], "ICOBI": [0.19, 0.14]}}, {"atoms": "2 O, bonded to 1 H of the added atoms", "rise_Å": -0.17, "Bader_charge_e": [-1.08, -1.21], "change_of_Löwdin_charge_e": 0.12, "back_bonds_an_atom": {"before": 3.0, "kept": 3.0}, "kept_back_bonds": {"to": "Cu", "length_Å": [1.8, 1.861], "ICOHP_eV": [-3.27, -2.61], "ICOBI": [0.43, 0.315]}}, {"atoms": "2 lifted O, bonded to 2 H of the added atoms", "rise_Å": 2.31, "Bader_charge_e": [-1.08, -1.19], "change_of_Löwdin_charge_e": 0.35, "back_bonds_an_atom": {"before": 3.0, "kept": 0.0, "broken": 3.0}}], "broken_back_bonds_in_the_cell": 12, "held_by_hydrogen_bonds_alone": {"H₂O": 2}}, "levels_eV": {"about": "The edges are the highest filled and lowest empty levels on the mesh, from the vacuum over the top face. The whole slab's are often states of its untreated back, so the upper half's take only levels with a third or more of their weight above about the starting slab's middle, and can jump by 1 eV or more as a level crosses that share. They are a thin slab's, which may be surface states, and aren't the bulk's ionisation energy or electron affinity.", "edges": {"r²SCAN+rVV10": {"before": {"whole_slab": [-5.18, -4.31], "upper_half": [-5.18, -4.31]}, "after": {"whole_slab": [-5.84, -4.97], "upper_half": [-5.84, -4.81]}}, "HSE06": {"before": {"whole_slab": [-5.82, -3.77], "upper_half": [-5.82, -3.77]}, "after": {"whole_slab": [-6.68, -4.74], "upper_half": [-6.68, -4.74]}}}, "rise_of_the_vacuum_level_over_the_held_atoms'_potential": {"r²SCAN+rVV10": 0.71, "RPBE": 0.73, "rev-vdW-DF2": 0.6, "HSE06": 0.95}}, "other_structures": {"others_that_r²SCAN+rVV10_relaxed_to_within_0.01_to_0.2_eV_a_cell": 8, "some_with_other_sites_or_bonds (which needn't be the next lowest)": [{"r²SCAN+rVV10_energy_above_this_one_eV_a_cell": 0.03, "added_atoms": "6 H bonded to 1 O; 4 Br bonded to 1 Cu; 2 Br bonded to 3 Cu. Broken bonds of the surface's own: 14. New ones: 19."}, {"r²SCAN+rVV10_energy_above_this_one_eV_a_cell": 0.11, "added_atoms": "6 H bonded to 1 O; 4 Br bonded to 2 Cu; 2 Br bonded to 1 Cu. Broken bonds of the surface's own: 18. New ones: 15."}, {"r²SCAN+rVV10_energy_above_this_one_eV_a_cell": 0.3, "added_atoms": "6 H bonded to 1 O; 4 Br bonded to 2 Cu; 2 Br bonded to 1 Cu. Broken bonds of the surface's own: 21. New ones: 22."}]}, "structure": {"about": "Relaxed in r²SCAN+rVV10, in Cartesian Å, and without its 48 deepest atoms.", "cell": [[11.965, 0.0, 0.0], [-5.982, 10.362, 0.0], [0.0, 0.0, 28.0]], "added": ["H 3.77 9.14 13.04", "H 6.76 3.95 13.04", "H 3.13 7.72 12.96", "H 6.12 2.54 12.96", "Br 8.46 5.44 12.15", "Br 11.45 0.26 12.15", "Br 6.25 0.33 12.05", "Br 3.26 5.52 12.05", "Br -3.13 9.11 11.50", "Br -0.13 3.93 11.50", "H 2.74 8.86 11.44", "H 5.73 3.68 11.44"], "others": ["O 2.93 8.67 12.89", "O 5.92 3.49 12.89", "O 5.70 3.74 10.40", "O 2.71 8.92 10.40", "Cu 8.62 5.46 9.94", "Cu 11.61 0.28 9.94", "Cu 5.87 0.39 9.86", "Cu 2.88 5.57 9.86", "Cu 5.79 5.51 9.81", "Cu 8.78 0.33 9.81", "Cu 4.16 2.92 9.77", "Cu 1.17 8.11 9.77", "Cu 4.28 8.14 9.76", "Cu 7.27 2.96 9.75", "Cu -1.48 3.15 9.73", "Cu -4.48 8.33 9.72", "Cu 2.77 0.16 9.61", "Cu -1.93 8.36 9.61", "Cu -0.22 5.34 9.61", "Cu 1.06 3.18 9.61", "O 5.90 7.32 9.48", "O 8.89 2.14 9.48", "O 2.59 2.05 9.48", "O -0.40 7.23 9.48", "O -3.21 5.59 8.10", "O -0.22 0.41 8.10", "O 5.71 0.39 8.02", "O 2.72 5.57 8.02", "Cu 5.85 7.29 7.66", "Cu 8.84 2.11 7.66", "Cu 2.71 2.07 7.66", "Cu -0.28 7.25 7.66", "Cu -0.24 2.16 7.53", "Cu -3.23 7.35 7.53", "Cu -1.71 4.70 7.52", "Cu -4.70 9.88 7.52", "Cu 7.24 4.70 7.48", "Cu 4.24 9.88 7.48", "Cu -1.80 9.86 7.47", "Cu 1.19 4.68 7.47", "Cu 1.27 9.89 7.45", "Cu 4.26 4.71 7.45", "Cu 5.75 2.14 7.44", "Cu 2.75 7.32 7.44", "O 5.75 3.86 6.75", "O 2.76 9.04 6.75", "O -0.28 3.83 6.72", "O -3.27 9.02 6.72"]}, "run_times": ["r²SCAN+rVV10 relaxation of the starting surface in our DFT code, with other functionals' single points (96 atoms): 4,288 s on 16 vCPUs (Intel Xeon).", "r²SCAN+rVV10 relaxations of a gas in our DFT code, with other functionals' single points, 3 runs (2 to 3 atoms): 320 to 800 s each on 8 vCPUs (AMD EPYC, Intel Xeon).", "relaxations with the treatment undone, on the learned potential PET-MAD-S (1.6): 45 s on 16 vCPUs (AMD EPYC 9755).", "HSE06 single points in our DFT code, from r²SCAN+rVV10's states (96 atoms): 1,711 s on 32 vCPUs (AMD EPYC).", "basin hopping on the learned potentials PET-MAD-XS and PET-MAD-S (1.6), 3 runs (108 atoms): 2,711 to 3,667 s each on 16 vCPUs (AMD EPYC).", "random changes to structures, with no calculation: 6 s on 4 vCPUs (Intel Xeon).", "relaxations with a learned potential, and not DFT, 4 runs (108 atoms): 2 to 24 s each on one shared H100.", "r²SCAN+rVV10 relaxations of a coverage's candidates in our DFT code, with other functionals' single points, 2 runs (108 atoms): 4,734 to 5,941 s each on 16 vCPUs (AMD EPYC, Intel Xeon Platinum 8488C).", "r²SCAN+rVV10 relaxations of the surfaces that products leave behind, in our DFT code, with other functionals' single points (106 atoms): 5,019 s on 16 vCPUs (AMD EPYC).", "HSE06 single points in our DFT code, from r²SCAN+rVV10's states (108 atoms): 162 s on one H100."]}